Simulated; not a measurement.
{"material": "Pb", "structure_type": "space group P6_3/mmc", "space_group": "P6_3/mmc (194)", "method": "Plane-wave PAW DFT, on a perfect, fully ordered crystal. r²SCAN, PBEsol and RPBE each relaxed it at 0 K within its space group, and searched its primitive cell for a lower electronic or magnetic state. Each keeps its own lattice. The main method is r²SCAN, whose lattice and moments any further method takes, with no such search. Spin–orbit coupling is left out unless it's named. The linearised Boltzmann equation was solved with harmonic phonons and their couplings from density-functional perturbation theory. It leaves out thermal expansion, anharmonicity, defects, and scattering by other electrons or by spins. A mean resistivity is that of the mean conductivity. A mean free path is the Fermi surface's ρλ over the resistivity, unless it's weighted by the current.", "lab_check": "This method passed its lab check on elemental metals. At room temperature the main method differed from the measured phonon-limited resistivities of 7 nonmagnetic cubic metals by 8% on average (6 too low), and gave no value for one hexagonal one. In the one magnet, whose scattering by spins it leaves out, it was 55% too low. It differed from less certain values for Ru by 13% on average (all too low).", "conventional_cell_by_method": {"r²SCAN": {"a_A": 3.5046, "c_A": 5.8273}, "PBEsol": {"a_A": 3.467, "c_A": 5.7391}, "RPBE": {"a_A": 3.5837, "c_A": 5.9649}}, "primitive_cell_in_r²SCAN": {"vectors_A": [[3.5046, 0.0, 0.0], [-1.7523, 3.0351, 0.0], [0.0, 0.0, 5.8273]], "fractional_sites": [["Pb", 0.3333, 0.6667, 0.25], ["Pb", 0.6667, 0.3333, 0.75]]}, "doubts": ["Some of these results are doubtful; see the notes after them."], "by_method": {"r²SCAN": {"resistivity_uohm_cm": {"295 K": {"along a": 27.6, "along c": 24.9, "mean": 26.6}, "373 K": {"along a": 35.0, "along c": 31.5, "mean": 33.7}, "673 K": {"along a": 63.4, "along c": 56.9, "mean": 61.1}}, "at_295_K": {"mean_free_path_nm": {"along a": 3.27, "along c": 3.14}, "current_weighted_mean_free_path_nm": {"along a": 3.74, "along c": 3.9}}, "on_the_0_K_Fermi_surface": {"electron_phonon_coupling": 2.08, "transport_coupling": {"along a": 1.86, "along c": 1.96}, "log_mean_phonon_meV": 3.98, "squared_plasma_energy_eV2": {"along a": 74.9, "along c": 85.0}}}, "PBEsol": {"resistivity_uohm_cm": {"295 K": {"along a": 15.3, "along c": 13.1, "mean": 14.5}, "373 K": {"along a": 19.5, "along c": 16.7, "mean": 18.4}, "673 K": {"along a": 35.5, "along c": 30.5, "mean": 33.7}}, "at_295_K": {"mean_free_path_nm": {"along a": 5.66, "along c": 5.79}, "current_weighted_mean_free_path_nm": {"along a": 6.22, "along c": 6.76}}, "on_the_0_K_Fermi_surface": {"electron_phonon_coupling": 1.19, "transport_coupling": {"along a": 1.03, "along c": 0.999}, "log_mean_phonon_meV": 5.13, "squared_plasma_energy_eV2": {"along a": 76.5, "along c": 85.7}}}, "RPBE": {"resistivity_uohm_cm": {"295 K": {"along a": 25.2, "along c": 22.2, "mean": 24.1}, "373 K": {"along a": 31.9, "along c": 28.1, "mean": 30.5}, "673 K": {"along a": 57.2, "along c": 50.3, "mean": 54.7}}, "at_295_K": {"mean_free_path_nm": {"along a": 3.74, "along c": 3.82}, "current_weighted_mean_free_path_nm": {"along a": 4.17, "along c": 4.67}}, "on_the_0_K_Fermi_surface": {"electron_phonon_coupling": 1.6, "transport_coupling": {"along a": 1.4, "along c": 1.38}, "log_mean_phonon_meV": 4.33, "squared_plasma_energy_eV2": {"along a": 63.2, "along c": 69.4}}}}, "no_result_at_295_K": {"r²SCAN with spin–orbit coupling": "Its harmonic phonons have imaginary modes, of up to 2.7i meV, beside which the resistivity has no converged value. With any such modes left out, the bulk's mean came to 102 µΩ cm at 295 K, which may be far off."}, "no_result_at_373_K": {"r²SCAN with spin–orbit coupling": "Its harmonic phonons have imaginary modes, of up to 2.7i meV, beside which the resistivity has no converged value. With any such modes left out, the bulk's mean came to 124 µΩ cm at 373 K, which may be far off."}, "no_result_at_673_K": {"r²SCAN with spin–orbit coupling": "Its harmonic phonons have imaginary modes, of up to 2.5i meV, beside which the resistivity has no converged value. With any such modes left out, the bulk's mean came to 196 µΩ cm at 673 K, which may be far off."}, "mean_resistivity_at_295_K": {"range_across_methods_as_percent_of_their_mean": 56.0, "over_copper's_in_the_same_functional": {"r²SCAN": 16.0, "PBEsol": 8.96, "RPBE": 12.9}}, "convergence_in_r²SCAN_at_295_K": {"meshes": {"electrons": [20, 20, 9], "phonons": [5, 5, 3], "scattering": [20, 20, 12]}, "compared_with": {"electrons": [28, 28, 15], "phonons": [7, 7, 5], "scattering": [28, 28, 18]}, "largest_change_of_the_resistivity_along_an_axis_percent": 0.2}, "notes_on_the_results": {"doubts": ["In r²SCAN, PBEsol, RPBE and r²SCAN with spin–orbit coupling the program warned that its phonons hadn't converged with their meshes.", "Its lattice has imaginary harmonic phonons at 295 K in r²SCAN with spin–orbit coupling, of up to 2.7i meV. Whether the real crystal keeps this structure wasn't calculated.", "By 673 K its mean free path is as short as 1.4 nm, or a few atomic spacings, where the Boltzmann equation is unreliable."]}, "run_times": ["r²SCAN relaxation of the crystal, with a search for lower electronic states, in the DFT code (2 atoms): 35 s on 32 vCPUs (Intel Xeon).", "PBEsol relaxation of the crystal, with a search for lower electronic states, in the DFT code (2 atoms): 27 s on 32 vCPUs (Intel Xeon).", "RPBE relaxation of the crystal, with a search for lower electronic states, in the DFT code (2 atoms): 30 s on 32 vCPUs (Intel Xeon).", "r²SCAN phonons and phonon-limited resistivity, in the DFT code, 3 runs (2 atoms): 46 to 85 s each on one H100.", "PBEsol phonons and phonon-limited resistivity, in the DFT code, 2 runs (2 atoms): 36 to 43 s each on one H100.", "RPBE phonons and phonon-limited resistivity, in the DFT code, 2 runs (2 atoms): 41 to 59 s each on one H100.", "r²SCAN with spin–orbit coupling phonons and phonon-limited resistivity, in the DFT code (2 atoms): 851 s on 32 vCPUs (Intel Xeon).", "r²SCAN with spin–orbit coupling phonons and phonon-limited resistivity, in the DFT code (2 atoms): 70 s on one H100."]}